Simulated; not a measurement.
{"formula": "Ni3(AsO4)2", "space_group": "Cmce", "property": "electric field gradients and quadrupole couplings", "method": {"name": "r²SCAN+U (U = 2.4 eV on Ni)", "program": "our DFT code", "known_error": "In our tests on 74 crystals, none a known magnet or with a U, 83 quadrupole couplings lay typically 10% from the measured ones, but small ones can be far off, and in four salts with nearly degenerate d orbitals Fe's Mössbauer splittings were mostly 1.6 to 3 times too large."}, "notes": ["The gradients are for atoms at rest. Vzz is the tensor's principal value of largest size. A coupling is the size of eQVzz/h, for the isotope's tabulated quadrupole moment Q (Stone, IAEA, INDC(NDS)-0833, 2021). A site's number counts its element's sites in the structure's order.", "The gradients are those of the magnetic state, whose order, uneven filling of the orbitals or slight distortion can give a site a gradient or an asymmetry that the structure's symmetry forbids. Where it makes a site's atoms differ, the largest is given. An NQR line leaves out the hyperfine field of that order, which would split it.", "The remaining notes are on the crystal's structure and ground state.", "In our tests on oxides of divalent Mn or Ni, the gap in r²SCAN with a U was mostly too narrow, by up to 1.8 eV.", "r²SCAN+U can choose the wrong magnetic order, or give one to a crystal that really has none."], "caution": "Some of these results are doubtful; see the notes after them.", "structure": {"cell": {"a": 5.929, "b": 11.277, "c": 8.177}, "sites": [["Ni", "4a", 0, 0, 0], ["Ni", "8e", 0.25, 0.1332, 0.25], ["As", "8f", 0, 0.1241, 0.6156], ["O", "8f", 0, 0.0021, 0.7487], ["O", "8f", 0, 0.2468, 0.7338], ["O", "16g", 0.2362, 0.1207, 0.5001]], "relaxed_in": "r²SCAN+U (U = 2.4 eV on Ni)", "starting_structure": "a measured one from the Crystallography Open Database"}, "values": {"sites": {"Ni1": {"Vzz_1e21_V_per_m2": 0.39, "asymmetry": 0.05, "isotope": "61Ni", "quadrupole_coupling_size_MHz": 1.53, "highest_NQR_line_MHz": 0.764}, "Ni2": {"Vzz_1e21_V_per_m2": -1.25, "asymmetry": 0.17, "isotope": "61Ni", "quadrupole_coupling_size_MHz": 4.9, "highest_NQR_line_MHz": 2.46}, "As": {"Vzz_1e21_V_per_m2": 6.04, "asymmetry": 0.25, "Vzz_axis": "towards a neighbouring O", "isotope": "75As", "quadrupole_coupling_size_MHz": 45.4, "highest_NQR_line_MHz": 22.9}, "O1": {"Vzz_1e21_V_per_m2": 13.8, "asymmetry": 0.04, "isotope": "17O", "quadrupole_coupling_size_MHz": 8.54, "highest_NQR_line_MHz": 2.56}, "O2": {"Vzz_1e21_V_per_m2": 14.1, "asymmetry": 0.42, "isotope": "17O", "quadrupole_coupling_size_MHz": 8.7, "highest_NQR_line_MHz": 2.53}, "O3": {"Vzz_1e21_V_per_m2": 14.9, "asymmetry": 0.41, "isotope": "17O", "quadrupole_coupling_size_MHz": 9.21, "highest_NQR_line_MHz": 2.68}}}, "ground_state": {"method": "r²SCAN+U", "program": "our DFT code", "energy_above_hull_meV_per_atom": 0, "magnetic_order": "ferrimagnetic", "kind_of_order_is_decided_in_this_method": false}, "notes_on_the_results": {"notes": ["By Löwdin's projections, As's p orbital along the axis of Vzz holds 0.66 electrons, and the two across it 0.67 each on average. These counts move charge from anions to cations, so they compare only between sites with like neighbours, and to about 0.03 electron. In our tests an imbalance of under 0.2 electron followed the gradient poorly.", "The gradient at Ni1 and Ni2 is less sure than the known error says. In our repeats of gradients over 0.3 × 10²¹ V/m² that passed our other checks, our DFT code's and VASP's sizes differed by over a quarter at 17 of 48 sites of Ni and 12 of 44 of Ir, against 4% of all others.", "The remaining notes are on the crystal's structure and ground state.", "The magnetic order is undecided, since the lowest states are too close to rank with confidence."]}, "run_times": {"this_property": ["Our DFT code, r²SCAN+U single point with electric field gradients (26 atoms, 160 k-points, spin-polarised): 61 s on 16 vCPUs (AMD EPYC).", "Our DFT code, r²SCAN+U single point (26 atoms, 160 k-points, spin-polarised): 75 s on 16 vCPUs (AMD EPYC).", "Together these used 36 vCPU-minutes."]}}